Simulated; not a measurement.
{"formula": "LiMoO2(PO4)", "space_group": "P2_1/c", "property": "electronic permittivity and Born charges", "method": {"name": "HSE06 perturbation theory, with the ions held, on the structure from r²SCAN", "program": "dft", "known_error": "In our tests of HSE06 on 19 crystals without moments, the electronic permittivity was typically 2% from the measured one, and at worst 35% too low."}, "notes": ["The indices and the reflectance, at normal incidence, hold well below the gap and above the vibrations, and the polarisability is by Clausius and Mossotti's relation. A single permittivity is a mean over directions, and the single index and the reflectance follow from the mean electronic permittivity. The principal indices are listed lowest first, and the birefringence is their spread.", "Tensors have x along a and y in the plane of a and b, and a Born tensor is that of the atom at its site's listed position, with a row for each direction of the field. An element's sites are numbered in the structure's order.", "The structure's stability wasn't tested in HSE06.", "The remaining notes are on the crystal's structure and ground state.", "In a wide-gap oxide of Ti, V, Nb, Ta, Mo or W, the gap in r²SCAN is typically 0 to 15% below the measured edge of absorption, by our tests."], "structure": {"cell": {"a": 6.343, "b": 7.617, "c": 9.323, "beta": 94.7}, "sites": [["Li", "4e", 0.0489, 0.1747, 0.4591], ["Mo", "4e", 0.2379, 0.0339, 0.8037], ["P", "4e", 0.253, 0.047, 0.1645], ["O", "4e", 0.0717, 0.5882, 0.6569], ["O", "4e", 0.159, 0.0048, 0.6231], ["O", "4e", 0.2256, 0.1801, 0.2837], ["O", "4e", 0.2279, 0.6695, 0.3738], ["O", "4e", 0.2648, 0.1404, 0.0202], ["O", "4e", 0.4602, 0.5595, 0.7007]], "relaxed_in": "r²SCAN", "starting_structure": "a measured one from the Crystallography Open Database"}, "values": {"electronic_permittivity": 3.03, "refractive_index": 1.74, "principal_refractive_indices": [1.664, 1.736, 1.816], "birefringence": 0.152, "reflectance_below_the_gap": 0.073, "electronic_polarisability_Å3_per_formula_unit": 10.8, "electronic_permittivity_tensor": [[3.27, 0, 0.08], [0, 2.77, 0], [0.08, 0, 3.04]], "born_charges_e": [{"site": "Li", "mean": 1.26, "tensor": [[1.04, 0.08, 0.07], [0, 1.25, 0.01], [0.21, 0.03, 1.5]]}, {"site": "Mo", "mean": 5.1, "tensor": [[6.1, 0.23, 0.06], [0.02, 4.08, -0.57], [0.38, -0.62, 5.13]]}, {"site": "P", "mean": 4.23, "tensor": [[5.41, -0.26, 0.45], [-0.21, 3.31, 1.0], [-0.2, -0.21, 3.96]]}, {"site": "O1", "mean": -1.99, "tensor": [[-3.53, 0.67, 0.14], [0.53, -1.4, 0.12], [0.26, 0, -1.03]]}, {"site": "O2", "mean": -1.52, "tensor": [[-0.99, -0.06, -0.57], [-0.03, -0.77, 0.05], [-0.74, -0.1, -2.8]]}, {"site": "O3", "mean": -1.97, "tensor": [[-1.34, 0.23, 0.24], [0.12, -2.8, -1.12], [0.23, -1.03, -1.76]]}, {"site": "O4", "mean": -1.07, "tensor": [[-0.75, 0.11, 0.15], [0.17, -1.57, -0.61], [0.14, -0.65, -0.88]]}, {"site": "O5", "mean": -1.86, "tensor": [[-1.29, 0.09, -0.13], [0.06, -1.06, -0.26], [0.12, 0.1, -3.23]]}, {"site": "O6", "mean": -2.19, "tensor": [[-4.64, -0.6, -0.43], [-0.59, -1.05, -0.05], [-0.39, -0.15, -0.87]]}]}, "ground_state": {"method": "r²SCAN", "program": "dft", "energy_above_hull_meV_per_atom": 0, "magnetic_order": "none"}, "run_times": {"this_property": ["HSE06 single point (36 atoms, 8 k-points): 26 s on 16 vCPUs (Intel Xeon).", "HSE06 DFPT permittivity and Born charges with their ground state (36 atoms, 8 k-points, further k-points of its own for the field's response): 4.1 min on 16 vCPUs (Intel Xeon).", "Together these used 72 vCPU-minutes."]}}